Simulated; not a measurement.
{"formula": "SrTiO3", "space_group": "Pm-3m", "property": "the optical frequencies, with the atoms that move in each", "method": {"name": "lattice dynamics at Γ, starting from the crystal as relaxed in revTPSS", "program": "VASP 6.6.1", "run_in": "revTPSS", "as_run": ["VASP calculated the vibrations at Γ from displacements in revTPSS, for the relaxed crystal."], "in_general": "The harmonic frequencies at the zone centre of the primitive cell are calculated in the ground state's own method and magnetic order, for a metal or an insulator. They leave out the longitudinal shift, anharmonicity and the rest of the zone, so they can't show that a crystal is stable. Against 15 or more crystals' measurements, r²SCAN's and HSE06's highest frequency was typically 2 or 3% off, more if soft. Our DFT code gives the force constants, or VASP the forces on displaced atoms, from which our own scripts take them. The scripts impose the crystal's symmetry and the acoustic sum rule, and find the modes."}, "notes": ["VASP calculated the vibrations at Γ from displacements in revTPSS, for the relaxed crystal."], "caution": "Some of these results are doubtful; see the notes after them.", "values": {"lowest_optical_vibration_at_Γ_in_cm⁻¹": 13, "highest_vibration_at_Γ_without_the_longitudinal_shift_in_cm⁻¹": 533}, "structure": {"cell": {"a": 3.917}, "sites": [["Sr", "1a", 0, 0, 0], ["Ti", "1b", 0.5, 0.5, 0.5], ["O", "3c", 0, 0.5, 0.5]], "relaxed_in": "revTPSS", "starting_structure": "a measured one from the Crystallography Open Database"}, "notes_on_the_results": {"notes": ["Optical vibrations at Γ in cm⁻¹, each with the element that has the largest share of its kinetic energy: 13 (×3, 70% O), 160 (×3, 52% Ti), 238 (×3, 100% O), 533 (×3, 100% O). In a polar crystal these are the transverse frequencies.", "The lowest frequency is too near zero to tell whether the crystal would distort, since for such a vibration a real one under 20 cm⁻¹ can't be told from an imaginary one.", "Each element's frequency in cm⁻¹, if one of its atoms moved in every primitive cell, all in step, with the other atoms held, as a root mean square over sites and directions: Sr 109, Ti 115 and O 337. That leaves out the forces between an atom and its own copies, the nearest 3.9 Å away, so an atom that moved alone could be far faster. The root mean square of all the frequencies at Γ, with the three acoustic ones as zero, is 271 cm⁻¹."], "on_the_method": {"caveats": ["The lowest frequency is too near zero to tell whether the crystal would distort, since for such a vibration a real one under 20 cm⁻¹ can't be told from an imaginary one."]}}, "run_times": {"this_calculation": ["VASP, revTPSS forces in one displaced cell for Γ phonons, 4 runs (5 atoms, 256 k-points): 31 to 36 s each on 16 vCPUs, summing to 2.2 min."]}}